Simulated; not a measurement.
{"formula": "BaAgRhF6", "space_group": "P312", "property": "lattice thermal conductivity", "of": {"temperature_K": 300}, "method": {"name": "harmonic phonons by finite displacements in r²SCAN", "program": "Our DFT code for the forces and phonopy 4.13 for the interpolation, with our own scripts for the force constants and sums", "known_error": "In our tests of r²SCAN, 11 of 136 crystals with a measured structure had an imaginary mode, and in 7 crystals whose lowest mode was at 20i to 73i cm⁻¹, VASP's lay within 9 cm⁻¹ of it."}, "notes": ["The remaining notes are on the crystal's structure and ground state.", "r²SCAN puts Cu's and Ag's filled d levels too high, so such a compound's gap is typically 1 to 2 eV too narrow, and can close."], "caution": "Some of these results are doubtful; see the notes after them.", "values": {"conductivity_W_per_m_K": null}, "structure": {"cell": {"a": 5.883, "c": 5.257}, "sites": [["Ag", "1a", 0, 0, 0], ["Ba", "1d", "1/3", "2/3", 0.5], ["Rh", "1e", "2/3", "1/3", 0], ["F", "6l", 0.389, 0.0548, 0.7859]], "relaxed_in": "r²SCAN", "starting_structure": "a calculated one from the Alexandria database"}, "ground_state": {"method": "r²SCAN", "program": "our DFT code", "energy_above_hull_meV_per_atom": 59, "magnetic_order": "none"}, "notes_on_the_results": {"notes": ["No conductivity was calculated, since the Boltzmann equation needs every phonon to be real.", "There are imaginary modes at 3 of the 4 wavevectors that were calculated. The lowest calculated mode is 44i cm⁻¹ at Γ. It has 53% of its kinetic energy on F, 25% on Ag and 14% on Rh. F moves furthest. So the crystal would distort at 0 K, unless zero-point motion prevents it. Heat can make such a structure stable, which harmonic phonons can't show."]}, "run_times": {"this_property": ["Our DFT code, r²SCAN single point, 13 runs (9 atoms, 192 k-points): 22 to 43 s each on 4 vCPUs (AMD EPYC), summing to 8.2 min.", "Our DFT code, r²SCAN single point, 34 runs (18 atoms, 96 k-points): 18 to 28 s each on 16 vCPUs (AMD EPYC), summing to 13 min.", "Our DFT code, r²SCAN DFPT permittivity and Born charges with their ground state (9 atoms, 5×5×5 k-mesh, further k-points of its own for the field's response): 10 s on 16 vCPUs (AMD EPYC).", "phonopy, phonon spectrum and thermal properties from given force constants (9 atoms): 2 s on 4 vCPUs (AMD EPYC).", "phonopy, phonon density of states from given force constants (9 atoms): 2 s on 4 vCPUs (AMD EPYC).", "Together these used 4.0 vCPU-hours."]}}